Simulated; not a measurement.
{"formula": "Ba3SiO", "space_group": "Pnma", "property": "Seebeck coefficient against doping and temperature", "of": {"carriers": "electrons"}, "method": {"name": "Boltzmann equation at a constant relaxation time, on r²SCAN's bands with spin–orbit coupling and without rVV10", "program": "The DFT code and BoltzTraP2 26.3.1", "known_error": "In our tests on 18 doped crystals with gaps under 1 eV in r²SCAN, it missed 76 measured coefficients by 24 μV/K in the median, and nine in ten by under 100. Our checks add no k-points between the lines that a note describes, so a value can occasionally be off by several times what they show, above all where many bands cross near an edge, as in a supercell."}, "notes": ["The undoped values hang on the gap, and the coefficient above all on the assumption that electrons and holes have the same relaxation time. At 300 K they hold only for a perfect crystal, since a real one's defects can outnumber so few carriers.", "Each mass is that of one parabolic band with as many electrons and the same conductivity or Seebeck coefficient. Those are of the electrons alone, and count the undoped crystal's own among them.", "The values without an axis are for grains of all orientations side by side.", "While one sign of carrier conducts, the coefficient depends on how the relaxation time changes with energy, and not on its length. The second set of values has scattering in proportion to the density of states, which in doped crystals missed measurements by more, nearly always falling short, and sometimes had the wrong sign.", "Doping only moves the Fermi level in the static crystal's bands, which is crude at 10²¹ per cm³. Phonon drag and polarons are left out, and whether the crystal can be so doped or so heated isn't calculated."], "caution": "Some of these results are doubtful; see the notes after them.", "values": {"net_doping_per_cm3": [1e+18, 1e+19, 1e+20, 1e+21], "seebeck_coefficient_microvolt_per_K": {"300 K": [-409, -220, -86, -41], "600 K": [-189, -321, -171, -76], "900 K": [-31, -152, -229, -105]}, "seebeck_coefficient_with_scattering_by_density_of_states_microvolt_per_K": {"300 K": [-347, -161, -27, -14], "600 K": [-335, -245, -80, -21], "900 K": [-207, -220, -129, -31]}, "seebeck_coefficient_by_axis_microvolt_per_K": {"a": {"300 K": [-420, -232, -99, -41], "600 K": [-219, -343, -191, -82], "900 K": [-73, -191, -250, -117]}, "b": {"300 K": [-402, -212, -68, -40], "600 K": [-263, -300, -141, -66], "900 K": [-90, -182, -198, -89]}, "c": {"300 K": [-417, -232, -116, -41], "600 K": [6, -343, -208, -78], "900 K": [99, -52, -253, -108]}}, "conductivity_over_relaxation_time_1e18_per_ohm_m_s": {"300 K": [0.058, 0.56, 4.5, 32], "600 K": [0.12, 0.48, 4.1, 30], "900 K": [0.78, 0.89, 3.8, 28]}, "conductivity_over_relaxation_time_by_axis_1e18_per_ohm_m_s": {"a": {"300 K": [0.046, 0.45, 4.2, 38], "600 K": [0.11, 0.44, 4.1, 37], "900 K": [0.75, 0.88, 4.0, 35]}, "b": {"300 K": [0.1, 0.99, 7.0, 31], "600 K": [0.17, 0.74, 5.8, 30], "900 K": [0.93, 1.1, 4.7, 28]}, "c": {"300 K": [0.024, 0.24, 2.3, 26], "600 K": [0.082, 0.25, 2.5, 25], "900 K": [0.66, 0.67, 2.5, 23]}}, "undoped_seebeck_coefficient_microvolt_per_K": {"300 K": null, "600 K": -35, "900 K": -15}, "undoped_seebeck_coefficient_with_scattering_by_density_of_states_microvolt_per_K": {"300 K": -651, "600 K": -315, "900 K": -204}, "undoped_seebeck_coefficient_by_axis_microvolt_per_K": {"a": {"300 K": null, "600 K": null, "900 K": -57}, "b": {"300 K": -398, "600 K": -151, "900 K": -77}, "c": {"300 K": 324, "600 K": 192, "900 K": 116}}, "undoped_conductivity_over_relaxation_time_1e18_per_ohm_m_s": {"300 K": 0.0006, "600 K": 0.11, "900 K": 0.77}, "undoped_conductivity_over_relaxation_time_by_axis_1e18_per_ohm_m_s": {"a": {"300 K": 0.00047, "600 K": 0.093, "900 K": 0.74}, "b": {"300 K": 0.00089, "600 K": 0.14, "900 K": 0.91}, "c": {"300 K": 0.00043, "600 K": 0.083, "900 K": 0.66}}, "undoped_carriers_of_each_sign_per_cm3": {"300 K": 6600000000000000.0, "600 K": 1.3e+18, "900 K": 1.1e+19}, "fermi_level_above_the_conduction_band_bottom_eV": {"300 K": [-0.06, 0.01, 0.12, 0.36], "600 K": [-0.15, -0.06, 0.09, 0.35], "900 K": [-0.14, -0.11, 0.04, 0.32]}, "conductivity_mass_in_electron_masses": {"300 K": [0.49, 0.5, 0.62, 0.89], "600 K": [0.6, 0.61, 0.68, 0.92], "900 K": [0.71, 0.72, 0.76, 0.99]}, "seebeck_mass_in_electron_masses": {"300 K": [0.52, 0.53, 0.65, 1.4], "600 K": [0.66, 0.67, 0.8, 1.3], "900 K": [0.86, 0.86, 0.95, 1.3]}, "highest_power_factor_over_relaxation_time_1e10_W_per_m_K2_s": {"300 K": null, "600 K": 18, "900 K": 32}, "doping_at_that_power_factor_per_cm3": {"300 K": null, "600 K": 7e+20, "900 K": 7e+20}, "seebeck_coefficient_at_that_power_factor_microvolt_per_K": {"300 K": null, "600 K": -89, "900 K": -121}, "with_a_coefficient_of_at_least_100_microvolt_per_K": {"highest_power_factor_over_relaxation_time_1e10_W_per_m_K2_s": {"300 K": 3.3, "600 K": 18}, "doping_at_that_power_factor_per_cm3": {"300 K": 5e+19, "600 K": 5e+20}, "seebeck_coefficient_at_that_power_factor_microvolt_per_K": {"300 K": -118, "600 K": -101}}, "gap_of_these_bands_eV": 0.43}, "structure": {"cell": {"a": 7.574, "b": 10.689, "c": 7.505}, "sites": [["Ba", "4c", 0.0147, 0.25, 0.0726], ["Ba", "8d", 0.2161, 0.0378, 0.7153], ["Si", "4c", 0.4698, 0.25, 0.9904], ["O", "4a", 0, 0, 0]], "relaxed_in": "r²SCAN+rVV10", "starting_structure": "a calculated one from the Materials Project"}, "ground_state": {"method": "r²SCAN+rVV10", "program": "dft", "energy_above_hull_meV_per_atom": 0, "magnetic_order": "none"}, "notes_on_the_results": {"notes": ["The undoped crystal's own electrons and holes change the coefficient by 10 μV/K or more up to 10¹⁹ per cm³ at 600 K and up to 10¹⁹ at 900 K, and the second set's often at heavier doping and lower temperature too. Those values hang on the gap, and on giving electrons and holes the same relaxation time. r²SCAN usually makes a gap too narrow.", "The bands have a gap of 0.43 eV, against a gap of 0.44 eV without spin–orbit coupling.", "Within 0.3 eV of their bottom, the conduction bands have minima at Γ (one valley) and at Γ (one valley, 0.16 eV higher).", "The sums count the calculated bands' states within 1.2 eV of the band edges, with BoltzTraP2's limit on the Fermi function's argument (fd._FD_XMAX) set to 60. For the second set, our script finds the mean squared velocity at each energy in bins of 0.005 meV, on up to eight randomly shifted k-meshes.", "BoltzTraP2 interpolated the bands from 393 k-points that symmetry leaves distinct, and misses further points near the edges by about 1 meV. The crystal's lattice planes lie up to 10.7 Å apart, so each k-point near a band edge was put on a line of 12 across the zone, at right angles to those planes. As a check, the sums were repeated with lines of half as many, and with a Fourier series that is smoother from one line to the next, each time with other random shifts. That changes the given tables of Seebeck coefficients and conductivities by 5% or less, with a coefficient's size taken as at least 86 μV/K and at most 500. Any that it changes by over 5%, or doesn't give, is null, as is an axis's coefficient wherever its conductivity is. So is any mass or power factor that rests on one, or itself changes by over 10%, or whose best doping isn't settled.", "The highest power factor is sought among the dopings of 10¹⁷ to 10²¹ per cm³ that give the coefficient the carriers' own sign, and leave the Fermi level within 0.5 eV of the gap. At 600 K its coefficient is under 100 μV/K in size, so the carriers' own conduction of heat would leave a poor thermoelectric.", "The remaining notes are on the crystal's structure and ground state.", "In r²SCAN+rVV10, a gap as narrow as this crystal's is often half the real one, or less."]}, "run_times": {"this_property": ["r²SCAN single point, 2 runs (20 atoms): 16 s (3×3×3 k-mesh) and 29 s (72 k-points) on 4 vCPUs (AMD EPYC).", "r²SCAN single point with band energies (20 atoms, 36 k-points, bands at 72 k-points): 24 s on 16 vCPUs (AMD EPYC).", "r²SCAN single point with band energies, 2 runs (20 atoms, 36 k-points): 28 s (bands at 4 k-points) and 31 s (bands at 7 k-points) on 4 vCPUs (AMD EPYC).", "r²SCAN+SOC single point with band energies, 5 runs (20 atoms, 36 k-points): from 29 s (bands at 6 k-points) to 2.8 min (bands at 132 k-points) on 16 vCPUs, summing to 7.5 min.", "BoltzTraP2, band interpolation and Boltzmann transport, 3 runs (20 atoms, 22 bands): from 34 s (317 irreducible k-points) to 44 s (393 irreducible k-points) on 4 vCPUs (AMD EPYC), summing to 1.9 min.", "BoltzTraP2, band interpolation and search for valleys (20 atoms, 22 bands, 202 irreducible k-points): 6 s on 4 vCPUs (AMD EPYC).", "Together these used 2.3 vCPU-hours."]}}